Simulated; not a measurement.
{"formula": "SrTeS3", "space_group": "P2_1/m", "property": "electric field gradients and quadrupole couplings", "method": {"name": "r²SCAN+rVV10", "program": "dft", "known_error": "In our tests on 74 crystals, 83 quadrupole couplings of various elements lay typically 10% from the measured ones, and within 25% four times in five, though small ones can be far off."}, "notes": ["The gradients are for atoms at rest. Vzz is the tensor's principal value of largest size. A coupling is the size of eQVzz/h, for the isotope's tabulated quadrupole moment Q (Stone, IAEA, INDC(NDS)-0833, 2021). A site's number counts its element's sites in the structure's order.", "Spin–orbit coupling is left out, which can move the gradients at and beside Te. In our tests it moved some heavy elements' by next to nothing, and Bi's in Bi₂Se₃ by over half.", "The remaining notes are on the crystal's structure and ground state.", "Without spin–orbit coupling, a narrow gap in r²SCAN+rVV10 of a compound of Sb, Te, Hg or Tl can be too wide as well as too narrow."], "caution": "The crystal's structure or ground state is in some doubt; see the notes after the results.", "values": {"sites": {"Sr": {"Vzz_1e21_V_per_m2": -4.26, "asymmetry": 0.0, "isotope": "87Sr", "quadrupole_coupling_size_MHz": 31.4, "highest_NQR_line_MHz": 5.24}, "Te": {"Vzz_1e21_V_per_m2": -17.1, "asymmetry": 0.18}, "S1": {"Vzz_1e21_V_per_m2": -12.6, "asymmetry": 0.22, "Vzz_axis": "at 88° to its shortest bond (to Te)", "isotope": "33S", "quadrupole_coupling_size_MHz": 21.1, "highest_NQR_line_MHz": 10.6}, "S2": {"Vzz_1e21_V_per_m2": -8.07, "asymmetry": 0.19, "Vzz_axis": "at 89° to its shortest bond (to Te)", "isotope": "33S", "quadrupole_coupling_size_MHz": 13.5, "highest_NQR_line_MHz": 6.81}, "S3": {"Vzz_1e21_V_per_m2": 18.5, "asymmetry": 0.16, "Vzz_axis": "towards a neighbouring Te", "isotope": "33S", "quadrupole_coupling_size_MHz": 31.1, "highest_NQR_line_MHz": 15.6}}}, "structure": {"cell": {"a": 7.777, "b": 3.961, "c": 8.25, "beta": 98.22}, "sites": [["Sr", "2e", 0.1599, 0.25, 0.2881], ["Te", "2e", 0.672, 0.25, 0.1709], ["S", "2e", 0.1185, 0.25, 0.9054], ["S", "2e", 0.5627, 0.25, 0.7941], ["S", "2e", 0.8179, 0.25, 0.4418]], "relaxed_in": "r²SCAN+rVV10", "starting_structure": "a calculated one from the Alexandria database"}, "ground_state": {"method": "r²SCAN+rVV10", "program": "dft", "energy_above_hull_meV_per_atom": 109, "magnetic_order": "none"}, "notes_on_the_results": {"notes": ["By Löwdin's projections, S1's p orbital along the axis of Vzz holds 1.75 electrons, and the two across it 1.43 each on average; S2's p orbital along the axis of Vzz holds 1.71 electrons, and the two across it 1.50 each on average; S3's p orbital along the axis of Vzz holds 1.23 electrons, and the two across it 1.73 each on average. These counts move charge from anions to cations, so they compare only between sites with like neighbours, and to about 0.03 electron. In our tests such counts followed large changes of a gradient, but not always those of about 10%.", "The remaining notes are on the crystal's structure and ground state.", "The crystal lies 109 meV per atom above another structure of this formula, one built by analogy with a form of SrSnS₃, in space group P2_12_12_1."]}, "run_times": {"this_property": ["r²SCAN+rVV10 single point with electric field gradients (10 atoms, 150 k-points): 32 s on 4 vCPUs (Intel Xeon).", "r²SCAN+rVV10 single point (10 atoms, 150 k-points): 30 s on 4 vCPUs (Intel Xeon).", "Together these used 4.1 vCPU-minutes."]}}